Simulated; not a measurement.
{"material": "amorphous Ba₀.₇Sc₀.₃O₁.₁₅ on 4H-SiC", "family": "amorphous insulators on GaN and silicon carbide", "design": {"channel": "4H-SiC", "host": "Ba", "guest": "Sc", "share": 0.3, "nitrogen": 0}, "what": "one periodic stack of amorphous Ba₀.₇Sc₀.₃O₁.₁₅ and 4H-SiC(0001), with two interfaces", "formula": "Ba28Sc12C120H24O58Si120", "method": "Quenched from the melt with the learned potential PET-MAD, and partly relaxed in r²SCAN with the channel's inner planes held. The barriers use this stack's line-up, HSE06 edges for the channel, and dielectric-dependent PBE0 edges for the vibrating glass. The channel is two mirrored halves, whose backs are capped with hydrogen and face each other across a gap.", "check_against_measurements": {"summary": "Barriers for holes were compared with 18 photoemission values from three groups, mostly of simple oxides on GaN. A change of insulator within one group's values was 0.63 eV off, against 1.03 eV for predicting no change, but among the metal oxides alone it was hardly better than predicting no change. Barriers for electrons failed the same check (1.6 eV off, no better than no change), and oxynitrides, the interface's own dipole and the other properties are unchecked.", "properties": {"barrier for holes": {"bar": "missed, with an error in a change of 0.63 eV, where 0.5 was allowed and predicting no change gives 1.03", "least_change_taken_as_resolved": "0.65 eV"}}, "failed": {"barrier for electrons": "an error in a change of 1.63 eV, against a bar of 0.50 and 1.60 for predicting no change"}}, "known_limit": "Against 12 measured cases on GaN and SiC, ten of this method's conduction edges were within about 0.8 eV, as often high as low. MgO's was about 3 eV too low, and that of an oxide of Al and Ti 1.5 eV too high. So a change in the barrier for electrons between insulators was no better than predicting none.", "caveats": ["By our own rule, a cell is partly crystallised if its cations' strongest Bragg peak is over half a perfect crystal's. Glassy ones have 0.15 to 0.4 of it, and some lie between.", "The hybrid's gaps of these glasses can miss those of real films by about 2 eV either way. Silica's is 9.9 eV against a measured 8.9 (Afanas'ev and Stesmans, 2000), and MgO's barriers on GaN are 2.3 eV for holes and 0.1 for electrons, against a measured 1.2 and 2.8 (Supardan and colleagues, 2019)."], "quench_ps": 13.8, "partly_crystallised": false, "strongest_bragg_peak_of_the_cations": 0.266, "barriers_ev": {"electrons": 1.304, "holes": 0.019}, "r2scan_gap_at_one_k_point_ev": 0.263, "largest_force_left_ev_angstrom": 0.175, "structure_from_learned_potential": {"lattice_angstrom": [[9.228, 5.328, 0.0], [-9.228, 5.328, 0.0], [0.0, 0.0, 53.064]], "sites_fractional": [["Si", 0.9928, 0.4964, 0.5144], ["Si", 0.1652, 0.8356, 0.5102], ["Si", 0.9963, 0.0004, 0.5193], ["Si", 0.1638, 0.3383, 0.517], ["Si", 0.3352, 0.6746, 0.5178], ["Si", 0.3269, 0.1733, 0.5192], ["Si", 0.4998, 0.5006, 0.5086], ["Si", 0.6634, 0.8329, 0.5184], ["Si", 0.5001, 0.0035, 0.5201], ["Si", 0.6668, 0.3338, 0.5176], ["Si", 0.8313, 0.6634, 0.5176], ["Si", 0.8364, 0.1705, 0.5184], ["C", 0.1658, 0.6673, 0.5046], ["C", 0.3325, 0.0054, 0.5066], ["C", 0.1622, 0.1688, 0.5058], ["C", 0.3336, 0.5052, 0.505], ["C", 0.4991, 0.8373, 0.5058], ["C", 0.4977, 0.3313, 0.5049], ["C", 0.6683, 0.6686, 0.5048], ["C", 0.8311, 0.999, 0.5059], ["C", 0.6658, 0.1673, 0.506], ["C", 0.8288, 0.5001, 0.5039], ["C", 0.9961, 0.8328, 0.5055], ["C", 0.9996, 0.3346, 0.5037], ["Si", 0.167, 0.6667, 0.4684], ["Si", 0.3341, 0.0018, 0.4693], ["Si", 0.1649, 0.1667, 0.4699], ["Si", 0.3328, 0.501, 0.4685], ["Si", 0.5006, 0.8351, 0.4699], ["Si", 0.4995, 0.3319, 0.4686], ["Si", 0.6678, 0.6679, 0.4685], ["Si", 0.8329, 0.0006, 0.4701], ["Si", 0.667, 0.1663, 0.47], ["Si", 0.8319, 0.4993, 0.4688], ["Si", 0.9988, 0.8334, 0.4689], ["Si", 0.999, 0.3321, 0.4688], ["C", 0.1667, 0.5, 0.4572], ["C", 0.3333, 0.8333, 0.4572], ["C", 0.1667, 1.0, 0.4572], ["C", 0.3333, 0.3333, 0.4572], ["C", 0.5, 0.6667, 0.4572], ["C", 0.5, 0.1667, 0.4572], ["C", 0.6667, 0.5, 0.4572], ["C", 0.8333, 0.8333, 0.4572], ["C", 0.6667, 1.0, 0.4572], ["C", 0.8333, 0.3333, 0.4572], ["C", 0.0, 0.6667, 0.4572], ["C", 0.0, 0.1667, 0.4572], ["Si", 0.1667, 0.5, 0.4215], ["Si", 0.3333, 0.8333, 0.4215], ["Si", 0.1667, 1.0, 0.4215], ["Si", 0.3333, 0.3333, 0.4215], ["Si", 0.5, 0.6667, 0.4215], ["Si", 0.5, 0.1667, 0.4215], ["Si", 0.6667, 0.5, 0.4215], ["Si", 0.8333, 0.8333, 0.4215], ["Si", 0.6667, 1.0, 0.4215], ["Si", 0.8333, 0.3333, 0.4215], ["Si", 0.0, 0.6667, 0.4215], ["Si", 0.0, 0.1667, 0.4215], ["C", 0.1667, 0.6667, 0.4097], ["C", 0.3333, 0.0, 0.4097], ["C", 0.1667, 0.1667, 0.4097], ["C", 0.3333, 0.5, 0.4097], ["C", 0.5, 0.8333, 0.4097], ["C", 0.5, 0.3333, 0.4097], ["C", 0.6667, 0.6667, 0.4097], ["C", 0.8333, 0.0, 0.4097], ["C", 0.6667, 0.1667, 0.4097], ["C", 0.8333, 0.5, 0.4097], ["C", 0.0, 0.8333, 0.4097], ["C", 0.0, 0.3333, 0.4097], ["Si", 0.1667, 0.6667, 0.3741], ["Si", 0.3333, 0.0, 0.3741], ["Si", 0.1667, 0.1667, 0.3741], ["Si", 0.3333, 0.5, 0.3741], ["Si", 0.5, 0.8333, 0.3741], ["Si", 0.5, 0.3333, 0.3741], ["Si", 0.6667, 0.6667, 0.3741], ["Si", 0.8333, 0.0, 0.3741], ["Si", 0.6667, 0.1667, 0.3741], ["Si", 0.8333, 0.5, 0.3741], ["Si", 0.0, 0.8333, 0.3741], ["Si", 0.0, 0.3333, 0.3741], ["C", 1.0, 0.5, 0.3623], ["C", 0.1667, 0.8333, 0.3623], ["C", 0.0, 0.0, 0.3623], ["C", 0.1667, 0.3333, 0.3623], ["C", 0.3333, 0.6667, 0.3623], ["C", 0.3333, 0.1667, 0.3623], ["C", 0.5, 0.5, 0.3623], ["C", 0.6667, 0.8333, 0.3623], ["C", 0.5, 1.0, 0.3623], ["C", 0.6667, 0.3333, 0.3623], ["C", 0.8333, 0.6667, 0.3623], ["C", 0.8333, 0.1667, 0.3623], ["Si", 1.0, 0.5, 0.3266], ["Si", 0.1667, 0.8333, 0.3266], ["Si", 0.0, 0.0, 0.3266], ["Si", 0.1667, 0.3333, 0.3266], ["Si", 0.3333, 0.6667, 0.3266], ["Si", 0.3333, 0.1667, 0.3266], ["Si", 0.5, 0.5, 0.3266], ["Si", 0.6667, 0.8333, 0.3266], ["Si", 0.5, 1.0, 0.3266], ["Si", 0.6667, 0.3333, 0.3266], ["Si", 0.8333, 0.6667, 0.3266], ["Si", 0.8333, 0.1667, 0.3266], ["C", 0.1667, 0.6667, 0.3148], ["C", 0.3333, 0.0, 0.3148], ["C", 0.1667, 0.1667, 0.3148], ["C", 0.3333, 0.5, 0.3148], ["C", 0.5, 0.8333, 0.3148], ["C", 0.5, 0.3333, 0.3148], ["C", 0.6667, 0.6667, 0.3148], ["C", 0.8333, 0.0, 0.3148], ["C", 0.6667, 0.1667, 0.3148], ["C", 0.8333, 0.5, 0.3148], ["C", 0.0, 0.8333, 0.3148], ["C", 0.0, 0.3333, 0.3148], ["H", 0.1667, 0.6667, 0.2946], ["H", 0.3333, 0.0, 0.2946], ["H", 0.1667, 0.1667, 0.2946], ["H", 0.3333, 0.5, 0.2946], ["H", 0.5, 0.8333, 0.2946], ["H", 0.5, 0.3333, 0.2946], ["H", 0.6667, 0.6667, 0.2946], ["H", 0.8333, 0.0, 0.2946], ["H", 0.6667, 0.1667, 0.2946], ["H", 0.8333, 0.5, 0.2946], ["H", 0.0, 0.8333, 0.2946], ["H", 0.0, 0.3333, 0.2946], ["Si", 0.0046, 0.5022, 0.9983], ["Si", 0.1696, 0.8386, 0.9967], ["Si", 0.0042, 0.9998, 0.0073], ["Si", 0.1568, 0.3219, 0.9983], ["Si", 0.3328, 0.6664, 0.0065], ["Si", 0.3397, 0.1688, 0.9982], ["Si", 0.5056, 0.5024, 0.998], ["Si", 0.6669, 0.8309, 0.0002], ["Si", 0.4986, 0.9983, 0.9977], ["Si", 0.6721, 0.3372, 0.9974], ["Si", 0.834, 0.6667, 0.9995], ["Si", 0.8337, 0.1706, 0.0066], ["C", 0.1678, 0.6706, 0.0115], ["C", 0.3351, 0.0007, 0.0108], ["C", 0.1703, 0.1669, 0.0123], ["C", 0.3301, 0.4948, 0.0097], ["C", 0.5018, 0.8336, 0.012], ["C", 0.5041, 0.3363, 0.0109], ["C", 0.6676, 0.6672, 0.0122], ["C", 0.8349, 0.0014, 0.0117], ["C", 0.6648, 0.1657, 0.0114], ["C", 0.8378, 0.5018, 0.0111], ["C", 0.0015, 0.8323, 0.012], ["C", 0.0012, 0.335, 0.0124], ["Si", 0.1663, 0.6682, 0.0476], ["Si", 0.3338, 0.0002, 0.0465], ["Si", 0.1685, 0.1673, 0.0481], ["Si", 0.333, 0.4983, 0.0473], ["Si", 0.5, 0.8336, 0.0479], ["Si", 0.5017, 0.3343, 0.0465], ["Si", 0.6663, 0.6655, 0.0473], ["Si", 0.8332, 0.9997, 0.0487], ["Si", 0.6654, 0.1673, 0.0476], ["Si", 0.8334, 0.4999, 0.0467], ["Si", 0.0008, 0.8325, 0.0479], ["Si", 0.0004, 0.3345, 0.0481], ["C", 0.1667, 0.5, 0.0592], ["C", 0.3333, 0.8333, 0.0592], ["C", 0.1667, 1.0, 0.0592], ["C", 0.3333, 0.3333, 0.0592], ["C", 0.5, 0.6667, 0.0592], ["C", 0.5, 0.1667, 0.0592], ["C", 0.6667, 0.5, 0.0592], ["C", 0.8333, 0.8333, 0.0592], ["C", 0.6667, 1.0, 0.0592], ["C", 0.8333, 0.3333, 0.0592], ["C", 0.0, 0.6667, 0.0592], ["C", 0.0, 0.1667, 0.0592], ["Si", 0.1667, 0.5, 0.0949], ["Si", 0.3333, 0.8333, 0.0949], ["Si", 0.1667, 1.0, 0.0949], ["Si", 0.3333, 0.3333, 0.0949], ["Si", 0.5, 0.6667, 0.0949], ["Si", 0.5, 0.1667, 0.0949], ["Si", 0.6667, 0.5, 0.0949], ["Si", 0.8333, 0.8333, 0.0949], ["Si", 0.6667, 1.0, 0.0949], ["Si", 0.8333, 0.3333, 0.0949], ["Si", 0.0, 0.6667, 0.0949], ["Si", 0.0, 0.1667, 0.0949], ["C", 0.1667, 0.6667, 0.1068], ["C", 0.3333, 0.0, 0.1068], ["C", 0.1667, 0.1667, 0.1068], ["C", 0.3333, 0.5, 0.1068], ["C", 0.5, 0.8333, 0.1068], ["C", 0.5, 0.3333, 0.1068], ["C", 0.6667, 0.6667, 0.1068], ["C", 0.8333, 0.0, 0.1068], ["C", 0.6667, 0.1667, 0.1068], ["C", 0.8333, 0.5, 0.1068], ["C", 0.0, 0.8333, 0.1068], ["C", 0.0, 0.3333, 0.1068], ["Si", 0.1667, 0.6667, 0.1424], ["Si", 0.3333, 0.0, 0.1424], ["Si", 0.1667, 0.1667, 0.1424], ["Si", 0.3333, 0.5, 0.1424], ["Si", 0.5, 0.8333, 0.1424], ["Si", 0.5, 0.3333, 0.1424], ["Si", 0.6667, 0.6667, 0.1424], ["Si", 0.8333, 0.0, 0.1424], ["Si", 0.6667, 0.1667, 0.1424], ["Si", 0.8333, 0.5, 0.1424], ["Si", 0.0, 0.8333, 0.1424], ["Si", 0.0, 0.3333, 0.1424], ["C", 1.0, 0.5, 0.1541], ["C", 0.1667, 0.8333, 0.1541], ["C", 0.0, 0.0, 0.1541], ["C", 0.1667, 0.3333, 0.1541], ["C", 0.3333, 0.6667, 0.1541], ["C", 0.3333, 0.1667, 0.1541], ["C", 0.5, 0.5, 0.1541], ["C", 0.6667, 0.8333, 0.1541], ["C", 0.5, 1.0, 0.1541], ["C", 0.6667, 0.3333, 0.1541], ["C", 0.8333, 0.6667, 0.1541], ["C", 0.8333, 0.1667, 0.1541], ["Si", 1.0, 0.5, 0.1898], ["Si", 0.1667, 0.8333, 0.1898], ["Si", 0.0, 0.0, 0.1898], ["Si", 0.1667, 0.3333, 0.1898], ["Si", 0.3333, 0.6667, 0.1898], ["Si", 0.3333, 0.1667, 0.1898], ["Si", 0.5, 0.5, 0.1898], ["Si", 0.6667, 0.8333, 0.1898], ["Si", 0.5, 1.0, 0.1898], ["Si", 0.6667, 0.3333, 0.1898], ["Si", 0.8333, 0.6667, 0.1898], ["Si", 0.8333, 0.1667, 0.1898], ["C", 0.1667, 0.6667, 0.2017], ["C", 0.3333, 0.0, 0.2017], ["C", 0.1667, 0.1667, 0.2017], ["C", 0.3333, 0.5, 0.2017], ["C", 0.5, 0.8333, 0.2017], ["C", 0.5, 0.3333, 0.2017], ["C", 0.6667, 0.6667, 0.2017], ["C", 0.8333, 0.0, 0.2017], ["C", 0.6667, 0.1667, 0.2017], ["C", 0.8333, 0.5, 0.2017], ["C", 0.0, 0.8333, 0.2017], ["C", 0.0, 0.3333, 0.2017], ["H", 0.1667, 0.6667, 0.2218], ["H", 0.3333, 0.0, 0.2218], ["H", 0.1667, 0.1667, 0.2218], ["H", 0.3333, 0.5, 0.2218], ["H", 0.5, 0.8333, 0.2218], ["H", 0.5, 0.3333, 0.2218], ["H", 0.6667, 0.6667, 0.2218], ["H", 0.8333, 0.0, 0.2218], ["H", 0.6667, 0.1667, 0.2218], ["H", 0.8333, 0.5, 0.2218], ["H", 0.0, 0.8333, 0.2218], ["H", 0.0, 0.3333, 0.2218], ["Ba", 0.6816, 0.6386, 0.8269], ["O", 0.1513, 0.833, 0.9672], ["Ba", 0.2741, 0.5219, 0.94], ["O", 0.8407, 0.8893, 0.9239], ["O", 0.9822, 0.4933, 0.5446], ["O", 0.3223, 0.9014, 0.787], ["Ba", 0.9971, 0.4764, 0.6337], ["O", 0.241, 0.9633, 0.6738], ["O", 0.725, 0.5875, 0.9169], ["O", 0.7007, 0.9402, 0.6666], ["O", 0.2386, 0.4972, 0.5969], ["O", 0.2072, 0.0071, 0.605], ["O", 0.6774, 0.8428, 0.9702], ["O", 0.7864, 0.8141, 0.8623], ["O", 0.8923, 0.8489, 0.7868], ["Ba", 0.9479, 0.8188, 0.5925], ["Sc", 0.7172, 0.8455, 0.6358], ["O", 0.1563, 0.073, 0.7555], ["O", 0.7929, 0.1066, 0.7868], ["O", 0.4926, 0.0051, 0.5503], ["Ba", 0.3158, 0.8342, 0.6], ["O", 0.3319, 0.1738, 0.9685], ["O", 0.8551, 0.1838, 0.5483], ["O", 0.1251, 0.2865, 0.9692], ["O", 0.5502, 0.0485, 0.6147], ["Sc", 0.6932, 0.6958, 0.9466], ["O", 0.7923, 0.7082, 0.6418], ["Ba", 0.2231, 0.4069, 0.8757], ["O", 0.5271, 0.7812, 0.7598], ["O", 0.0284, 0.5938, 0.5896], ["Ba", 0.0318, 0.2445, 0.7603], ["O", 0.4758, 0.5519, 0.6629], ["Sc", 0.2286, 0.7691, 0.6732], ["O", 0.3538, 0.3363, 0.7078], ["O", 0.835, 0.6791, 0.9695], ["O", 0.2748, 0.3036, 0.9147], ["Ba", 0.2091, 0.4613, 0.6928], ["Sc", 0.7224, 0.9009, 0.7756], ["Sc", 0.8349, 0.5026, 0.569], ["O", 0.3401, 0.7625, 0.7025], ["O", 0.5753, 0.2674, 0.7396], ["Sc", 0.9717, 0.8867, 0.7514], ["O", 0.9977, 0.9878, 0.5494], ["O", 0.0163, 0.7553, 0.7316], ["O", 0.6485, 0.806, 0.5483], ["O", 0.1347, 0.2047, 0.8309], ["O", 0.6432, 0.8292, 0.8113], ["O", 0.6739, 0.5999, 0.7102], ["Ba", 0.3838, 0.7103, 0.8033], ["O", 0.2729, 0.6896, 0.6422], ["O", 0.669, 0.3467, 0.5481], ["Ba", 0.5652, 0.1423, 0.7798], ["O", 0.5165, 0.5224, 0.9676], ["Sc", 0.3434, 0.5317, 0.6316], ["Ba", 0.7021, 0.0075, 0.5796], ["O", 0.0234, 0.6124, 0.6768], ["Ba", 0.9859, 0.6191, 0.9319], ["Ba", 0.487, 0.2056, 0.5859], ["O", 0.1295, 0.527, 0.906], ["Ba", 0.6455, 0.9745, 0.9329], ["Sc", 0.1471, 0.5232, 0.5675], ["Ba", 0.8579, 0.0422, 0.8325], ["Ba", 0.1096, 0.0844, 0.9394], ["Ba", 0.4961, 0.5642, 0.5725], ["O", 0.8779, 0.9887, 0.6135], ["Ba", 0.475, 0.4392, 0.7535], ["O", 0.0323, 0.503, 0.9691], ["O", 0.3309, 0.1973, 0.549], ["Ba", 0.2098, 0.1495, 0.6434], ["O", 0.5514, 0.6954, 0.6138], ["O", 0.1579, 0.3712, 0.6484], ["Sc", 0.619, 0.5062, 0.632], ["O", 0.4116, 0.5215, 0.8381], ["O", 0.1754, 0.3697, 0.5471], ["O", 0.5075, 0.9897, 0.9682], ["Ba", 0.9196, 0.7807, 0.6842], ["O", 0.7127, 0.4813, 0.5996], ["Ba", 0.8408, 0.4669, 0.7191], ["Ba", 0.573, 0.0876, 0.6581], ["Sc", 0.7247, 0.7495, 0.8967], ["Ba", 0.3232, 0.0894, 0.7196], ["Ba", 0.6092, 0.8145, 0.71], ["Ba", 0.2269, 0.7084, 0.7459], ["O", 0.8287, 0.6571, 0.5483], ["O", 0.3219, 0.6719, 0.5486], ["O", 0.8358, 0.9488, 0.7404], ["Sc", 0.3121, 0.3606, 0.8137], ["O", 0.4433, 0.2963, 0.7989], ["O", 0.5523, 0.7193, 0.919], ["Ba", 0.5124, 0.3307, 0.9329], ["O", 0.2715, 0.4452, 0.7838], ["O", 0.4121, 0.3786, 0.6175], ["Ba", 0.1842, 0.0131, 0.8012], ["O", 0.6183, 0.374, 0.6612], ["Ba", 0.1258, 0.1879, 0.5813], ["O", 0.0494, 0.4407, 0.7325], ["O", 0.6794, 0.3325, 0.9678], ["Sc", 0.5332, 0.4526, 0.687]]}, "structure_after_r2scan": {"lattice_angstrom": [[9.228, 5.328, 0.0], [-9.228, 5.328, 0.0], [0.0, 0.0, 53.064]], "sites_fractional": [["Si", 0.9952, 0.4968, 0.5139], ["Si", 0.166, 0.8348, 0.5104], ["Si", 0.9972, 0.0001, 0.5196], ["Si", 0.163, 0.3334, 0.5169], ["Si", 0.3347, 0.6723, 0.5177], ["Si", 0.3285, 0.1719, 0.5189], ["Si", 0.4999, 0.4995, 0.5087], ["Si", 0.6622, 0.8294, 0.518], ["Si", 0.5012, 0.001, 0.5196], ["Si", 0.6674, 0.3326, 0.5169], ["Si", 0.8331, 0.6622, 0.5176], ["Si", 0.8355, 0.1708, 0.5183], ["C", 0.1669, 0.6675, 0.5041], ["C", 0.3336, 0.0041, 0.5062], ["C", 0.163, 0.1664, 0.5055], ["C", 0.3329, 0.5027, 0.5049], ["C", 0.4989, 0.8348, 0.5053], ["C", 0.4984, 0.3312, 0.5045], ["C", 0.6689, 0.6665, 0.5045], ["C", 0.8309, 0.9984, 0.5062], ["C", 0.6654, 0.1661, 0.5054], ["C", 0.8302, 0.4991, 0.5036], ["C", 0.9972, 0.8327, 0.5054], ["C", 0.0002, 0.3335, 0.5036], ["Si", 0.1673, 0.667, 0.4684], ["Si", 0.3339, 0.0013, 0.4694], ["Si", 0.1649, 0.1661, 0.47], ["Si", 0.3327, 0.5006, 0.4686], ["Si", 0.5004, 0.8346, 0.4699], ["Si", 0.4996, 0.332, 0.4686], ["Si", 0.6679, 0.6672, 0.4686], ["Si", 0.8328, 0.0006, 0.4704], ["Si", 0.6671, 0.166, 0.47], ["Si", 0.8322, 0.4992, 0.4688], ["Si", 0.999, 0.8332, 0.469], ["Si", 0.999, 0.3316, 0.4689], ["C", 0.1667, 0.5, 0.4572], ["C", 0.3333, 0.8333, 0.4572], ["C", 0.1667, 1.0, 0.4572], ["C", 0.3333, 0.3333, 0.4572], ["C", 0.5, 0.6667, 0.4572], ["C", 0.5, 0.1667, 0.4572], ["C", 0.6667, 0.5, 0.4572], ["C", 0.8333, 0.8333, 0.4572], ["C", 0.6667, 1.0, 0.4572], ["C", 0.8333, 0.3333, 0.4572], ["C", 0.0, 0.6667, 0.4572], ["C", 0.0, 0.1667, 0.4572], ["Si", 0.1667, 0.5, 0.4215], ["Si", 0.3333, 0.8333, 0.4215], ["Si", 0.1667, 1.0, 0.4215], ["Si", 0.3333, 0.3333, 0.4215], ["Si", 0.5, 0.6667, 0.4215], ["Si", 0.5, 0.1667, 0.4215], ["Si", 0.6667, 0.5, 0.4215], ["Si", 0.8333, 0.8333, 0.4215], ["Si", 0.6667, 1.0, 0.4215], ["Si", 0.8333, 0.3333, 0.4215], ["Si", 0.0, 0.6667, 0.4215], ["Si", 0.0, 0.1667, 0.4215], ["C", 0.1667, 0.6667, 0.4097], ["C", 0.3333, 0.0, 0.4097], ["C", 0.1667, 0.1667, 0.4097], ["C", 0.3333, 0.5, 0.4097], ["C", 0.5, 0.8333, 0.4097], ["C", 0.5, 0.3333, 0.4097], ["C", 0.6667, 0.6667, 0.4097], ["C", 0.8333, 0.0, 0.4097], ["C", 0.6667, 0.1667, 0.4097], ["C", 0.8333, 0.5, 0.4097], ["C", 0.0, 0.8333, 0.4097], ["C", 0.0, 0.3333, 0.4097], ["Si", 0.1667, 0.6667, 0.3741], ["Si", 0.3333, 0.0, 0.3741], ["Si", 0.1667, 0.1667, 0.3741], ["Si", 0.3333, 0.5, 0.3741], ["Si", 0.5, 0.8333, 0.3741], ["Si", 0.5, 0.3333, 0.3741], ["Si", 0.6667, 0.6667, 0.3741], ["Si", 0.8333, 0.0, 0.3741], ["Si", 0.6667, 0.1667, 0.3741], ["Si", 0.8333, 0.5, 0.3741], ["Si", 0.0, 0.8333, 0.3741], ["Si", 0.0, 0.3333, 0.3741], ["C", 1.0, 0.5, 0.3623], ["C", 0.1667, 0.8333, 0.3623], ["C", 0.0, 0.0, 0.3623], ["C", 0.1667, 0.3333, 0.3623], ["C", 0.3333, 0.6667, 0.3623], ["C", 0.3333, 0.1667, 0.3623], ["C", 0.5, 0.5, 0.3623], ["C", 0.6667, 0.8333, 0.3623], ["C", 0.5, 1.0, 0.3623], ["C", 0.6667, 0.3333, 0.3623], ["C", 0.8333, 0.6667, 0.3623], ["C", 0.8333, 0.1667, 0.3623], ["Si", 1.0, 0.5, 0.3266], ["Si", 0.1667, 0.8333, 0.3266], ["Si", 0.0, 0.0, 0.3266], ["Si", 0.1667, 0.3333, 0.3266], ["Si", 0.3333, 0.6667, 0.3266], ["Si", 0.3333, 0.1667, 0.3266], ["Si", 0.5, 0.5, 0.3266], ["Si", 0.6667, 0.8333, 0.3266], ["Si", 0.5, 1.0, 0.3266], ["Si", 0.6667, 0.3333, 0.3266], ["Si", 0.8333, 0.6667, 0.3266], ["Si", 0.8333, 0.1667, 0.3266], ["C", 0.1667, 0.6667, 0.3148], ["C", 0.3333, 0.0, 0.3148], ["C", 0.1667, 0.1667, 0.3148], ["C", 0.3333, 0.5, 0.3148], ["C", 0.5, 0.8333, 0.3148], ["C", 0.5, 0.3333, 0.3148], ["C", 0.6667, 0.6667, 0.3148], ["C", 0.8333, 0.0, 0.3148], ["C", 0.6667, 0.1667, 0.3148], ["C", 0.8333, 0.5, 0.3148], ["C", 0.0, 0.8333, 0.3148], ["C", 0.0, 0.3333, 0.3148], ["H", 0.1667, 0.6667, 0.2946], ["H", 0.3333, 0.0, 0.2946], ["H", 0.1667, 0.1667, 0.2946], ["H", 0.3333, 0.5, 0.2946], ["H", 0.5, 0.8333, 0.2946], ["H", 0.5, 0.3333, 0.2946], ["H", 0.6667, 0.6667, 0.2946], ["H", 0.8333, 0.0, 0.2946], ["H", 0.6667, 0.1667, 0.2946], ["H", 0.8333, 0.5, 0.2946], ["H", 0.0, 0.8333, 0.2946], ["H", 0.0, 0.3333, 0.2946], ["Si", 0.0049, 0.501, 0.9984], ["Si", 0.1688, 0.837, 0.9966], ["Si", 0.0036, 0.9995, 0.0073], ["Si", 0.156, 0.3202, 0.9982], ["Si", 0.332, 0.6654, 0.0059], ["Si", 0.3384, 0.1666, 0.9984], ["Si", 0.5033, 0.5001, 0.9979], ["Si", 0.6663, 0.83, 0.9999], ["Si", 0.4978, 0.9977, 0.9976], ["Si", 0.6727, 0.3366, 0.9972], ["Si", 0.8333, 0.6656, 0.9991], ["Si", 0.8334, 0.1699, 0.0065], ["C", 0.1675, 0.6697, 0.0116], ["C", 0.3345, 0.9992, 0.0109], ["C", 0.1701, 0.1659, 0.0125], ["C", 0.3292, 0.494, 0.0098], ["C", 0.5011, 0.8326, 0.0117], ["C", 0.5036, 0.3349, 0.0107], ["C", 0.6667, 0.6658, 0.0119], ["C", 0.8339, 0.0004, 0.012], ["C", 0.6646, 0.165, 0.0113], ["C", 0.8379, 0.5014, 0.011], ["C", 0.0006, 0.8317, 0.0118], ["C", 0.0007, 0.3336, 0.0124], ["Si", 0.1665, 0.6682, 0.0474], ["Si", 0.3336, 0.9996, 0.0463], ["Si", 0.1683, 0.1668, 0.048], ["Si", 0.3327, 0.4983, 0.0471], ["Si", 0.4996, 0.8331, 0.0476], ["Si", 0.5018, 0.3341, 0.0463], ["Si", 0.666, 0.6651, 0.047], ["Si", 0.833, 0.9995, 0.0487], ["Si", 0.6654, 0.1673, 0.0474], ["Si", 0.8334, 0.4999, 0.0464], ["Si", 0.0009, 0.8327, 0.0477], ["Si", 0.0001, 0.3342, 0.0479], ["C", 0.1667, 0.5, 0.0592], ["C", 0.3333, 0.8333, 0.0592], ["C", 0.1667, 1.0, 0.0592], ["C", 0.3333, 0.3333, 0.0592], ["C", 0.5, 0.6667, 0.0592], ["C", 0.5, 0.1667, 0.0592], ["C", 0.6667, 0.5, 0.0592], ["C", 0.8333, 0.8333, 0.0592], ["C", 0.6667, 1.0, 0.0592], ["C", 0.8333, 0.3333, 0.0592], ["C", 0.0, 0.6667, 0.0592], ["C", 0.0, 0.1667, 0.0592], ["Si", 0.1667, 0.5, 0.0949], ["Si", 0.3333, 0.8333, 0.0949], ["Si", 0.1667, 1.0, 0.0949], ["Si", 0.3333, 0.3333, 0.0949], ["Si", 0.5, 0.6667, 0.0949], ["Si", 0.5, 0.1667, 0.0949], ["Si", 0.6667, 0.5, 0.0949], ["Si", 0.8333, 0.8333, 0.0949], ["Si", 0.6667, 1.0, 0.0949], ["Si", 0.8333, 0.3333, 0.0949], ["Si", 0.0, 0.6667, 0.0949], ["Si", 0.0, 0.1667, 0.0949], ["C", 0.1667, 0.6667, 0.1068], ["C", 0.3333, 0.0, 0.1068], ["C", 0.1667, 0.1667, 0.1068], ["C", 0.3333, 0.5, 0.1068], ["C", 0.5, 0.8333, 0.1068], ["C", 0.5, 0.3333, 0.1068], ["C", 0.6667, 0.6667, 0.1068], ["C", 0.8333, 0.0, 0.1068], ["C", 0.6667, 0.1667, 0.1068], ["C", 0.8333, 0.5, 0.1068], ["C", 0.0, 0.8333, 0.1068], ["C", 0.0, 0.3333, 0.1068], ["Si", 0.1667, 0.6667, 0.1424], ["Si", 0.3333, 0.0, 0.1424], ["Si", 0.1667, 0.1667, 0.1424], ["Si", 0.3333, 0.5, 0.1424], ["Si", 0.5, 0.8333, 0.1424], ["Si", 0.5, 0.3333, 0.1424], ["Si", 0.6667, 0.6667, 0.1424], ["Si", 0.8333, 0.0, 0.1424], ["Si", 0.6667, 0.1667, 0.1424], ["Si", 0.8333, 0.5, 0.1424], ["Si", 0.0, 0.8333, 0.1424], ["Si", 0.0, 0.3333, 0.1424], ["C", 1.0, 0.5, 0.1541], ["C", 0.1667, 0.8333, 0.1541], ["C", 0.0, 0.0, 0.1541], ["C", 0.1667, 0.3333, 0.1541], ["C", 0.3333, 0.6667, 0.1541], ["C", 0.3333, 0.1667, 0.1541], ["C", 0.5, 0.5, 0.1541], ["C", 0.6667, 0.8333, 0.1541], ["C", 0.5, 1.0, 0.1541], ["C", 0.6667, 0.3333, 0.1541], ["C", 0.8333, 0.6667, 0.1541], ["C", 0.8333, 0.1667, 0.1541], ["Si", 1.0, 0.5, 0.1898], ["Si", 0.1667, 0.8333, 0.1898], ["Si", 0.0, 0.0, 0.1898], ["Si", 0.1667, 0.3333, 0.1898], ["Si", 0.3333, 0.6667, 0.1898], ["Si", 0.3333, 0.1667, 0.1898], ["Si", 0.5, 0.5, 0.1898], ["Si", 0.6667, 0.8333, 0.1898], ["Si", 0.5, 1.0, 0.1898], ["Si", 0.6667, 0.3333, 0.1898], ["Si", 0.8333, 0.6667, 0.1898], ["Si", 0.8333, 0.1667, 0.1898], ["C", 0.1667, 0.6667, 0.2017], ["C", 0.3333, 0.0, 0.2017], ["C", 0.1667, 0.1667, 0.2017], ["C", 0.3333, 0.5, 0.2017], ["C", 0.5, 0.8333, 0.2017], ["C", 0.5, 0.3333, 0.2017], ["C", 0.6667, 0.6667, 0.2017], ["C", 0.8333, 0.0, 0.2017], ["C", 0.6667, 0.1667, 0.2017], ["C", 0.8333, 0.5, 0.2017], ["C", 0.0, 0.8333, 0.2017], ["C", 0.0, 0.3333, 0.2017], ["H", 0.1667, 0.6667, 0.2218], ["H", 0.3333, 0.0, 0.2218], ["H", 0.1667, 0.1667, 0.2218], ["H", 0.3333, 0.5, 0.2218], ["H", 0.5, 0.8333, 0.2218], ["H", 0.5, 0.3333, 0.2218], ["H", 0.6667, 0.6667, 0.2218], ["H", 0.8333, 0.0, 0.2218], ["H", 0.6667, 0.1667, 0.2218], ["H", 0.8333, 0.5, 0.2218], ["H", 0.0, 0.8333, 0.2218], ["H", 0.0, 0.3333, 0.2218], ["Ba", 0.6428, 0.5476, 0.8309], ["O", 0.1495, 0.8306, 0.9671], ["Ba", 0.2602, 0.4982, 0.9372], ["O", 0.8318, 0.8759, 0.9231], ["O", 0.9926, 0.5008, 0.5439], ["O", 0.3477, 0.8739, 0.7851], ["Ba", 0.0008, 0.4475, 0.634], ["O", 0.2938, 0.9383, 0.6737], ["O", 0.7102, 0.5701, 0.9182], ["O", 0.7015, 0.9126, 0.6662], ["O", 0.2497, 0.486, 0.5958], ["O", 0.2213, 0.9926, 0.6051], ["O", 0.6812, 0.8453, 0.97], ["O", 0.7575, 0.7573, 0.8623], ["O", 0.9158, 0.8241, 0.7861], ["Ba", 0.9599, 0.8048, 0.5939], ["Sc", 0.7255, 0.8258, 0.6352], ["O", 0.1679, 0.0419, 0.7551], ["O", 0.7713, 0.0313, 0.7848], ["O", 0.4957, 0.999, 0.5496], ["Ba", 0.325, 0.8094, 0.601], ["O", 0.3283, 0.1684, 0.9687], ["O", 0.8505, 0.189, 0.5481], ["O", 0.1232, 0.2797, 0.9693], ["O", 0.5592, 0.0246, 0.6134], ["Sc", 0.6846, 0.6877, 0.9469], ["O", 0.8027, 0.6905, 0.6414], ["Ba", 0.1842, 0.3439, 0.8741], ["O", 0.5238, 0.6965, 0.7565], ["O", 0.025, 0.5672, 0.5904], ["Ba", 0.0196, 0.1891, 0.7601], ["O", 0.4774, 0.511, 0.6615], ["Sc", 0.2435, 0.7299, 0.6739], ["O", 0.3614, 0.2896, 0.7051], ["O", 0.8341, 0.6768, 0.9691], ["O", 0.2615, 0.2707, 0.9142], ["Ba", 0.2036, 0.4036, 0.6919], ["Sc", 0.7169, 0.8304, 0.7723], ["Sc", 0.8376, 0.4938, 0.5683], ["O", 0.3377, 0.6912, 0.7025], ["O", 0.5893, 0.237, 0.7405], ["Sc", 0.9879, 0.8499, 0.7508], ["O", 0.9994, 0.9896, 0.5496], ["O", 0.0318, 0.7158, 0.732], ["O", 0.6435, 0.7944, 0.5475], ["O", 0.1241, 0.1495, 0.8297], ["O", 0.6401, 0.7375, 0.8072], ["O", 0.6906, 0.561, 0.7064], ["Ba", 0.3884, 0.669, 0.803], ["O", 0.2791, 0.6552, 0.6418], ["O", 0.6688, 0.3447, 0.5472], ["Ba", 0.5815, 0.1174, 0.7809], ["O", 0.51, 0.5162, 0.9675], ["Sc", 0.3449, 0.5028, 0.6307], ["Ba", 0.7158, 0.996, 0.5785], ["O", 0.0323, 0.5834, 0.6758], ["Ba", 0.963, 0.5888, 0.9323], ["Ba", 0.4941, 0.186, 0.585], ["O", 0.0915, 0.4747, 0.9053], ["Ba", 0.641, 0.9674, 0.9325], ["Sc", 0.1476, 0.5076, 0.5673], ["Ba", 0.8524, 0.9599, 0.8275], ["Ba", 0.098, 0.0613, 0.9409], ["Ba", 0.506, 0.5454, 0.5722], ["O", 0.8773, 0.9661, 0.6118], ["Ba", 0.4684, 0.4076, 0.754], ["O", 0.0356, 0.499, 0.9693], ["O", 0.3374, 0.1966, 0.5487], ["Ba", 0.2629, 0.1423, 0.6449], ["O", 0.5611, 0.6648, 0.6146], ["O", 0.1619, 0.3329, 0.6455], ["Sc", 0.6216, 0.4928, 0.6303], ["O", 0.3774, 0.4701, 0.8394], ["O", 0.1715, 0.3552, 0.547], ["O", 0.5062, 0.9907, 0.9679], ["Ba", 0.9296, 0.7482, 0.684], ["O", 0.7116, 0.4762, 0.5971], ["Ba", 0.847, 0.4335, 0.7202], ["Ba", 0.5828, 0.0653, 0.6576], ["Sc", 0.7092, 0.7274, 0.8971], ["Ba", 0.3439, 0.055, 0.7207], ["Ba", 0.6101, 0.7626, 0.707], ["Ba", 0.2335, 0.6509, 0.7458], ["O", 0.8327, 0.6538, 0.5481], ["O", 0.3169, 0.6639, 0.5482], ["O", 0.8385, 0.8903, 0.7383], ["Sc", 0.2936, 0.3158, 0.8133], ["O", 0.4514, 0.2811, 0.801], ["O", 0.5418, 0.7096, 0.9199], ["Ba", 0.5031, 0.3129, 0.9335], ["O", 0.2555, 0.4023, 0.7834], ["O", 0.4156, 0.3571, 0.6143], ["Ba", 0.198, 0.9741, 0.8003], ["O", 0.6113, 0.3374, 0.6566], ["Ba", 0.1417, 0.1819, 0.584], ["O", 0.0493, 0.3876, 0.7312], ["O", 0.6846, 0.3337, 0.9675], ["Sc", 0.5407, 0.4128, 0.6849]]}, "definitions": "The barrier for holes is the channel's valence edge less the insulator's, and that for electrons is the insulator's conduction edge less the channel's. By our own rule, the glass's valence edge passes over one filled level for every 20 anions, which in oxides usually puts it 0.2 to 0.7 eV under the highest, and with nitrogen can put it further. Its conduction edge passes over up to as many empty levels that are spread over fewer than ten atoms.", "run_times": ["r²SCAN and HSE06 on the channel's crystal (8 atoms): 8 s on 16 vCPUs (Intel Xeon).", "melt, quench and vibrations of the glass with PET-MAD, 6 runs (99 atoms): 1,649 to 1,700 s each on 4 vCPUs (AMD EPYC).", "r²SCAN relaxation of the glass in the DFT code, 6 runs (99 atoms): 242 to 866 s each on 16 vCPUs (AMD EPYC).", "levels of the glass in the DFT code, once with HSE06 and twice with dielectric-dependent PBE0, 6 runs (99 atoms): 362 to 1,234 s each on 16 vCPUs (AMD EPYC, Intel Xeon).", "melt and quench of the insulator on the channel with PET-MAD, 10 runs (266 atoms): 662 to 1,592 s each on 16 vCPUs (AMD EPYC, Intel Xeon).", "r²SCAN relaxation of the stack in the DFT code, 10 runs (362 atoms): 300 to 549 s each on 16 vCPUs (AMD EPYC, Intel Xeon)."]}